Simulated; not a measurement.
{"formula": "Sr8PtN4", "space_group": "R-3m", "property": "plasma frequency and Fermi velocity", "method": {"name": "r²SCAN+rVV10", "program": "The DFT code and BoltzTraP2 26.3.1", "known_error": "In our tests on 28 metals, its plasma frequencies missed the measured ones by 13% in the median and were mostly too high, most of all in the magnets Fe and FeSn, at 1.7 and 2.6 times the measured."}, "notes": ["BoltzTraP2 interpolated the bands from 1144 irreducible k-points. The sums over the Fermi surface are at 300 K, without spin–orbit coupling. The plasma frequency is Drude's, unscreened. All electrons are taken to have one mean free path λ, which isn't calculated. Correlations that make electrons heavier are left out."], "caution": "Some of these results are doubtful; see the notes after them.", "structure": {"cell": {"a": 7.644, "c": 21.09}, "sites": [["Sr", "6c", 0, 0, 0.229], ["Sr", "18h", 0.1645, 0.8355, 0.1014], ["Pt", "3a", 0, 0, 0], ["N", "3b", 0, 0, 0.5], ["N", "9d", 0.5, 0, 0.5]], "relaxed_in": "r²SCAN+rVV10", "starting_structure": "a calculated one from the Alexandria database"}, "values": {"plasma_frequency_eV": 0.97, "rms_fermi_velocity_1e5_m_per_s": 2.89, "resistivity_times_mean_free_path_1e-16_ohm_m2": 153, "lowest_plasma_frequency_eV": 0.69, "highest_plasma_frequency_eV": 1.08, "resistivity_times_mean_free_path_along_best_axis_1e-16_ohm_m2": 123, "resistivity_times_mean_free_path_along_worst_axis_1e-16_ohm_m2": 294}, "ground_state": {"method": "r²SCAN+rVV10", "program": "dft", "energy_above_hull_meV_per_atom": 19, "magnetic_order": "none"}, "notes_on_the_results": {"notes": ["The plasma frequency is 1.08 eV in the ab plane and 0.69 along c, with a root mean square of 0.97. On their own k-mesh, these sums have 0.12 states per eV and atom at the Fermi level.", "The resistivity times λ is 123 × 10⁻¹⁶ Ω m² in the ab plane and 294 along c, with a harmonic mean of 153.", "In this method it has few carriers, whose number rests on a slight overlap of the bands, so these figures are only rough.", "The remaining notes are on the crystal's structure and ground state.", "The ground state's bands, in r²SCAN+rVV10, touch or overlap only slightly, and that functional can close a real gap."]}, "run_times": {"this_property": ["r²SCAN+rVV10 single point with band energies, 9 runs (13 atoms, 5×5×5 k-mesh): from 10 s (bands at 32 k-points) to 54 s (bands at 1,144 k-points) on 16 vCPUs (AMD EPYC), summing to 3.6 min.", "BoltzTraP2, band interpolation and Boltzmann transport, 5 runs (13 atoms, 2 bands): from 2 s (189 irreducible k-points) to 8 s (1,144 irreducible k-points) on 4 vCPUs (AMD EPYC), summing to 19 s.", "Together these used 59 vCPU-minutes."]}}